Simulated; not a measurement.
{"formula": "Na4P4O12·4H2O", "space_group": "P2_1/c", "property": "a calculation that gave no result", "of": {"calculation": "Bader's analysis"}, "method": {"name": "Bader's analysis, for the crystal as relaxed in r²SCAN", "program": "dft"}, "notes": ["The remaining notes are on the crystal's structure and ground state.", "A real form can lie above another if it is made at high pressure or temperature. DFT can also misrank two forms, as r²SCAN puts rutile above anatase, and hcp Co above bcc.", "The gap in r²SCAN is typically 20 to 30% too narrow, by our tests."], "caution": "The crystal's structure or ground state is in some doubt; see the notes after the results.", "structure": {"cell": {"a": 6.13, "b": 12.277, "c": 9.655, "beta": 92.01}, "sites": [["Na", "4e", 0.0644, 0.1254, 0.4257], ["Na", "4e", 0.2582, 0.0614, 0.029], ["H", "4e", 0.0091, 0.5798, 0.716], ["H", "4e", 0.0777, 0.703, 0.3581], ["H", "4e", 0.1332, 0.6524, 0.6118], ["H", "4e", 0.1665, 0.2246, 0.1602], ["P", "4e", 0.401, 0.0043, 0.6889], ["P", "4e", 0.4559, 0.6796, 0.9907], ["O", "4e", 0.0485, 0.1835, 0.2006], ["O", "4e", 0.0545, 0.5843, 0.6212], ["O", "4e", 0.1793, 0.0213, 0.6229], ["O", "4e", 0.2351, 0.7272, 0.0072], ["O", "4e", 0.3487, 0.2504, 0.5201], ["O", "4e", 0.4308, 0.5087, 0.3403], ["O", "4e", 0.4355, 0.5996, 0.8587], ["O", "4e", 0.4809, 0.0988, 0.3822]], "relaxed_in": "r²SCAN", "starting_structure": "a measured one from the Crystallography Open Database"}, "ground_state": {"method": "r²SCAN", "program": "dft", "energy_above_hull_meV_per_atom": 32, "magnetic_order": "none"}, "notes_on_the_results": {"notes": ["The DFT code has no result, since this run didn't finish.", "The remaining notes are on the crystal's structure and ground state.", "The crystal lies 32 meV per atom above another structure of this formula, a measured one (COD 8000213) in space group P2_1/c too but with its atoms arranged differently."]}, "run_times": {"this_calculation": ["r²SCAN single point with Bader charges, stopped by an error, 3 runs (64 atoms, 60 k-points): 10 to 13 min each on 16 vCPUs, summing to 33 min."]}}